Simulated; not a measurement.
{"formula": "Sr2YInS5", "space_group": "Cmc2_1", "property": "electronic permittivity and Born charges", "method": {"name": "HSE06 perturbation theory, with the ions held, on the structure from r²SCAN", "program": "dft", "known_error": "In our tests of HSE06 on 19 crystals without moments, the electronic permittivity was typically 2% from the measured one, and at worst 35% too low."}, "notes": ["The indices and the reflectance, at normal incidence, hold well below the gap and above the vibrations, and the polarisability is by Clausius and Mossotti's relation. A single permittivity is a mean over directions, and the single index and the reflectance follow from the mean electronic permittivity. The principal indices are listed lowest first, and the birefringence is their spread.", "Tensors have x along a and y in the plane of a and b, and a Born tensor is that of the atom at its site's listed position, with a row for each direction of the field. An element's sites are numbered in the structure's order.", "The structure's stability wasn't tested in HSE06.", "The remaining notes are on the crystal's structure and ground state.", "The gap in r²SCAN is typically 20 to 30% too narrow, by our tests."], "caution": "Some of these results are doubtful; see the notes after them.", "structure": {"cell": {"a": 4.039, "b": 17.176, "c": 12.698}, "sites": [["Sr", "4a", 0, 0.1121, 0], ["Sr", "4a", 0, 0.1388, 0.3823], ["Y", "4a", 0, 0.2134, 0.6734], ["In", "4a", 0, 0.4722, 0.2364], ["S", "4a", 0, 0.052, 0.6291], ["S", "4a", 0, 0.2846, 0.0284], ["S", "4a", 0, 0.3162, 0.3161], ["S", "4a", 0, 0.3691, 0.6879], ["S", "4a", 0, 0.4918, 0.9191]], "relaxed_in": "r²SCAN", "starting_structure": "a calculated one from the Alexandria database"}, "values": {"electronic_permittivity": 5.3, "refractive_index": 2.3, "principal_refractive_indices": [2.28, 2.308, 2.316], "birefringence": 0.036, "reflectance_below_the_gap": 0.155, "electronic_polarisability_Å3_per_formula_unit": 31.0, "electronic_permittivity_tensor": [[5.33, 0, 0], [0, 5.36, 0], [0, 0, 5.2]], "born_charges_e": [{"site": "Sr1", "mean": 2.57, "tensor": [[2.34, 0, 0], [0, 2.6, 0.07], [0, 0.21, 2.79]]}, {"site": "Sr2", "mean": 2.59, "tensor": [[2.5, 0, 0], [0, 2.57, -0.13], [0, 0.1, 2.69]]}, {"site": "Y", "mean": 3.63, "tensor": [[4.27, 0, 0], [0, 3.83, -0.1], [0, -0.13, 2.8]]}, {"site": "In", "mean": 3.12, "tensor": [[2.95, 0, 0], [0, 3.81, -0.21], [0, -0.1, 2.6]]}, {"site": "S1", "mean": -2.16, "tensor": [[-2.54, 0, 0], [0, -2.35, -0.04], [0, 0.06, -1.6]]}, {"site": "S2", "mean": -2.54, "tensor": [[-3.08, 0, 0], [0, -1.95, 0.09], [0, 0.01, -2.59]]}, {"site": "S3", "mean": -2.55, "tensor": [[-2.72, 0, 0], [0, -2.61, -0.04], [0, -0.03, -2.34]]}, {"site": "S4", "mean": -2.57, "tensor": [[-1.87, 0, 0], [0, -3.64, -0.14], [0, -0.31, -2.19]]}, {"site": "S5", "mean": -2.08, "tensor": [[-1.84, 0, 0], [0, -2.24, -0.16], [0, 0, -2.16]]}]}, "ground_state": {"method": "r²SCAN", "program": "dft", "energy_above_hull_meV_per_atom": 14, "magnetic_order": "none"}, "notes_on_the_results": {"notes": ["Those differ slightly, which adds to the error of any difference between the runs, and can by itself fail a check.", "The field's k-mesh was a little too coarse. So HSE06's response is corrected by two thirds of the change that r²SCAN shows from that mesh to a converged one, since HSE06's electronic permittivity changed by about that share in our tests. Uncorrected, the mean electronic permittivity is 5.17."]}, "run_times": {"this_property": ["HSE06 single point (18 atoms, 10 k-points): 30 s on 16 vCPUs (Intel Xeon).", "HSE06 DFPT permittivity and Born charges with their ground state (18 atoms, 10 k-points): 21 min on 16 vCPUs (Intel Xeon).", "r²SCAN DFPT permittivity and Born charges with their ground state (18 atoms, 10 k-points): 1.7 min on 16 vCPUs (Intel Xeon).", "r²SCAN DFPT permittivity and Born charges with their ground state (18 atoms, 40 k-points, further k-points of its own for the field's response): 29 s on 16 vCPUs (AMD EPYC).", "Together these used 6.2 vCPU-hours."]}}